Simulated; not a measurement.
{"formula": "La5Ga2Al", "space_group": "I4/mcm", "property": "magnetic ground state among collinear orders", "method": {"name": "r²SCAN", "program": "dft", "known_error": "On metals with no moment on V to Ni or in an f shell in our tests, it told rightly whether a magnet has a net moment or is an antiferromagnet in 4 of 7, gave moments to 7 of 18 that have no magnetic order, and made weak magnets' moments several times too large. Its competing phases and elements may have used any of our builds. Put on one zero, their energies agreed within 0.13 meV per atom in nine of ten, but about one magnetic run in fifty ended in another state."}, "notes": ["The moments are spins alone, and a site's is that within a sphere whose radius is about 0.4 of its atom's shortest bond.", "A label such as La2 counts that element's sites, in the structure's order."], "caution": "Some of these results are doubtful; see the notes after them.", "values": {"magnetic_order": "ferromagnetic", "kind_of_order_is_decided_in_this_method": false, "net_moment_μB_per_formula_unit": 1.36, "magnetisation_T": 0.065, "site_moments_μB": {"La2": 0.13}, "spin_polarisation_at_fermi_level_percent": -4, "list_of_orders": [{"order": "parallel spins", "energy_meV_per_magnetic_atom": 0}, {"order": "no moments", "energy_meV_per_magnetic_atom": 14.6}]}, "structure": {"cell": {"a": 8.162, "c": 14.659}, "sites": [["La", "4c", 0, 0, 0], ["La", "16l", 0.1766, 0.6766, 0.1494], ["Ga", "8h", 0.3862, 0.8862, 0], ["Al", "4a", 0, 0, 0.25]], "relaxed_in": "r²SCAN", "starting_structure": "a calculated one from the Alexandria database"}, "ground_state": {"method": "r²SCAN", "program": "dft", "energy_above_hull_meV_per_atom": 25}, "notes_on_the_results": {"notes": ["A rougher run with slight opposed spins ended close enough in energy to parallel spins that those may not be the lowest, so the kind of order isn't decided.", "By their coarse meshes of k-points, the list's energies can be several meV off.", "The polarisation is averaged over about 0.1 eV, and is negative since it favours the minority spin.", "DFT often gives a metal weak moments that the real one lacks, so this one's may not be real.", "This is the lowest state found from 13 collinear starts. The list's distances and energies, per magnetic atom, are from rougher runs with fewer k-points, on the structure relaxed from parallel spins. With the two compared states relaxed and with the full k-points, the best other state lies 15.0 meV per magnetic atom higher. One rougher run, whose opposed spins are slight within the atomic spheres, ended 4.5 meV per magnetic atom above parallel spins, and isn't counted among the other states. So parallel spins may lead by less or not at all. The atoms that count as magnetic here are 4/5 of the La."]}}